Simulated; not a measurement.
{"title": "Si in place of As, by its depth in GaAs(001)-c(4×4)β", "sort": "surface segregation", "process": "epitaxy on GaAs from the vapour, or its doping, pretreatment or contamination", "equation": "Si (deep) + As (shallow) → Si (shallow) + As (deep)", "surface": "GaAs(001)-c(4×4)β: blocks of three As dimers on a whole layer of As. It is clean.", "series": [{"series": "surface segregation, as its sublattice changes (dopant: Si; crystal: GaAs; face: (001)-c(4×4)β; cover: none)", "what_changes": "its sublattice", "here": "anion sites"}, {"series": "surface segregation, as the dopant changes (its sublattice: anion sites; crystal: GaAs; face: (001)-c(4×4)β; cover: none)", "what_changes": "the dopant", "here": "Si"}, {"series": "surface segregation, as the face changes (dopant: Si; its sublattice: anion sites; crystal: GaAs; cover: none)", "what_changes": "the face", "here": "(001)-c(4×4)β"}], "method": {"slab": "The slab has 14 atomic layers, and was built at the bulk's r²SCAN+rVV10 lattice constants. Its lowest two layers are held, as is the underside's ending of H on three dangling bonds in four. The top's reconstruction and cover were chosen, and weren't tested against others. The dopant was relaxed from the lattice's sites, and from those with four neighbours in the lattice also with one bond stretched. No other form, such as an interstitial, was searched for. For this record DFT relaxed all but the 28 held atoms of the slab's 122 (Ga₄₈SiAs₆₁H₁₂), in a periodic cell of 11.30 by 11.30 Å at 90° (1.28 nm²) that is 32.5 Å high.", "dft": "Plane-wave PAW DFT in our DFT code, with a cutoff of 510 eV (around which the plane waves fade out), a 2×2 mesh of k-points shifted from Γ by 0.5 and 0.5 of a step, Gaussian smearing of 0.02 eV and a dipole correction. Structures were converged on r²SCAN+rVV10's own forces, to 0.03 eV/Å unless a doubt says otherwise, by our optimiser, in which a learned potential only chooses the next point. Each energy is then a single point with a search for lower electronic states, magnetic ones included. The values in HSE06-D3(BJ), rev-vdW-DF2 and RPBE are such single points on r²SCAN+rVV10's structures, and not those methods' own minima or saddles. RPBE has no dispersion term, so can put a state that dispersion binds, as it does a large adsorbed molecule, far too high.", "search": "Each slab was relaxed by DFT from the built lattice, with no search for rebuilt forms, so a lower form may exist.", "warnings": "The optimiser's points go through the program's interface for dynamics, which can warn of a trajectory's energy whenever the search jumps to an unrelated structure. A real change of electronic state at a given structure shows against its single point, and is then listed as a doubt."}, "known_errors": ["This sort of step missed our check against measurements. Against 6 measured segregation enthalpies on Si(001) and Ge(001), r²SCAN+rVV10 was off by 0.29 eV on average (53% of their mean size), and too low in 4. On the same structures the error was 0.30 eV (53%) in HSE06-D3(BJ), 0.26 eV (47%) in rev-vdW-DF2, 0.28 eV (51%) in RPBE. Of 9 differences over 0.3 eV between those cases, r²SCAN+rVV10 had the right sign in 8, and was off by 0.39 eV (72%) on average. The references are all one laboratory's, from growth that may not have reached equilibrium, and no compound was checked.", "On our structures, mostly of non-metals, VASP's single points repeated 133 of r²SCAN+rVV10's barriers to 0.008 eV on average (1% of their mean size), and 159 reaction energies to 0.012 eV (1%). A finer k-mesh moved such values by under 0.01 eV on average (under 1%), and by 0.17 eV at most.", "Segregation energies can depend more on the k-mesh than that average, where the dopant gives a carrier. A dopant can also give its carrier to the surface's own states, and its energy then needn't have levelled off by the deep reference's layer.", "Energies are electronic ones, extrapolated to no smearing, with no zero-point, thermal or entropy terms and no spin–orbit coupling. They hold for this slab and coverage, and the slab's size wasn't varied for this case."], "values": [{"quantity": "segregation energy to the top atomic layer", "definition": "The neutral slab's energy with the Si atom there, less that with it in the eighth atomic layer, so it's negative where the shallower site is favoured. There is one Si atom to 128 Å² of the face, so neither state is the dilute bulk's. Where a layer has several such sites, the lowest counts.", "eV": {"r²SCAN+rVV10": -0.85, "HSE06-D3(BJ)": -1.24, "rev-vdW-DF2": -0.41, "RPBE": -0.42}, "agreement": "The slab's 3 methods with dispersion agree on the sign, and span 0.83 eV, or 98% of r²SCAN+rVV10's value. RPBE, without dispersion, has the same sign as r²SCAN+rVV10."}, {"quantity": "segregation energy to the second atomic layer (a fourfold site next to two anions)", "definition": "As for the value before, at this site.", "eV": {"r²SCAN+rVV10": -0.72, "HSE06-D3(BJ)": -0.92, "rev-vdW-DF2": -0.41, "RPBE": -0.39}, "agreement": "The slab's 3 methods with dispersion agree on the sign, and span 0.51 eV, or 71% of r²SCAN+rVV10's value. RPBE, without dispersion, has the same sign as r²SCAN+rVV10."}, {"quantity": "segregation energy to the second atomic layer (a threefold site next to one anion)", "definition": "As for the value before, at this site.", "eV": {"r²SCAN+rVV10": -0.31, "HSE06-D3(BJ)": -0.66, "rev-vdW-DF2": 0.04, "RPBE": 0.03}, "agreement": "The slab's 3 methods with dispersion disagree on the sign, and span 0.70 eV, or 226% of r²SCAN+rVV10's value."}, {"quantity": "segregation energy to the fourth atomic layer", "definition": "As for the value before, at this site.", "eV": {"r²SCAN+rVV10": -0.03, "HSE06-D3(BJ)": -0.19, "rev-vdW-DF2": 0.14, "RPBE": 0.17}, "agreement": "The slab's 3 methods with dispersion disagree on the sign, and span 0.33 eV."}, {"quantity": "segregation energy to the sixth atomic layer", "definition": "As for the value before, at this site.", "eV": {"r²SCAN+rVV10": 0.03, "HSE06-D3(BJ)": 0.01, "rev-vdW-DF2": 0.06, "RPBE": 0.08}, "agreement": "The slab's 3 methods with dispersion agree on the sign, and span 0.05 eV."}], "notes": ["HSE06-D3(BJ)'s values are less sure, since the program warned of the state “Si in the sixth atomic layer” and the state “Si in the eighth atomic layer” (gap may close)."], "states": {"about": "All of these are r²SCAN+rVV10's, unless a key names another method. An atom's number is its place in the cell, and a bonded neighbour is any atom within about 1.3 times the sum of the covalent radii, which at a saddle can be a mere contact. Bader's charges are left out where their basins were doubtful, and on a slab with covalent bonds between like atoms, where their signs can mislead. Löwdin's are on another scale, and are too positive by the electrons that their orbitals miss, as their mean shows. Atoms' moments are Hirshfeld's. A slab's gap and edges are those of the whole thin slab at its k-points, surface states and underside included, so they aren't the material's own. Those points omit Γ, so they can overstate even the slab's gap, and serve only to compare states. The dipole is the whole cell's, and is positive where its positive end is on top.", "each": [{"state": "Si in the top atomic layer", "formula": "Ga₄₈SiAs₆₁H₁₂", "forms_relaxed_by_dft": 2, "bonded_neighbours_Å": {"Si2": "As8 2.36, As10 2.40, As3 2.46"}, "loewdin_charges_e": {"Si2": 0.21, "mean of all atoms": 0.03}, "moments_muB": {"cell": 1.0, "Si2": 0.56}, "gap_eV": {"r²SCAN+rVV10": 0.93, "HSE06-D3(BJ)": 1.25}, "band_edges_from_the_vacuum_eV": {"r²SCAN+rVV10": {"highest_filled": -5.16, "lowest_empty": -4.22}, "HSE06-D3(BJ)": {"highest_filled": -5.3, "lowest_empty": -4.05}}, "dipole_e_Å": -0.41, "positions_Å": "Si2 8.95 3.44 24.93; As3 10.63 5.21 25.26; As8 9.92 1.43 24.18; As10 7.04 4.30 23.77"}, {"state": "Si in the second atomic layer (a fourfold site next to two anions)", "formula": "Ga₄₈SiAs₆₁H₁₂", "forms_relaxed_by_dft": 2, "bonded_neighbours_Å": {"Si10": "Ga20 2.39, Ga18 2.45, As2 2.41, As4 2.43"}, "loewdin_charges_e": {"Si10": 0.12, "mean of all atoms": 0.03}, "moments_muB": {"cell": 1.0, "As2": 0.17, "As8": 0.16}, "gap_eV": {"r²SCAN+rVV10": 0.14, "HSE06-D3(BJ)": 0.36}, "band_edges_from_the_vacuum_eV": {"r²SCAN+rVV10": {"highest_filled": -5.38, "lowest_empty": -5.24}, "HSE06-D3(BJ)": {"highest_filled": -5.54, "lowest_empty": -5.18}}, "dipole_e_Å": -0.47, "positions_Å": "As2 8.82 3.43 25.12; As4 6.10 6.12 25.18; Si10 7.02 4.35 23.80; Ga18 5.58 2.68 22.75; Ga20 8.40 5.54 22.25"}, {"state": "Si in the second atomic layer (a threefold site next to one anion)", "formula": "Ga₄₈SiAs₆₁H₁₂", "forms_relaxed_by_dft": 1, "bonded_neighbours_Å": {"Si7": "Ga15 2.38, Ga18 2.40, As1 2.39"}, "loewdin_charges_e": {"Si7": 0.06, "mean of all atoms": 0.03}, "moments_muB": {"cell": 1.0, "Si7": 0.59}, "gap_eV": {"r²SCAN+rVV10": 0.91, "HSE06-D3(BJ)": 1.22}, "band_edges_from_the_vacuum_eV": {"r²SCAN+rVV10": {"highest_filled": -5.11, "lowest_empty": -4.2}, "HSE06-D3(BJ)": {"highest_filled": -5.24, "lowest_empty": -4.03}}, "dipole_e_Å": -0.39, "positions_Å": "As1 5.23 -0.70 25.30; Si7 4.29 1.04 23.96; Ga15 2.68 -0.07 22.59; Ga18 5.54 2.65 22.69"}, {"state": "Si in the fourth atomic layer", "formula": "Ga₄₈SiAs₆₁H₁₂", "forms_relaxed_by_dft": 10, "bonded_neighbours_Å": {"Si24": "Ga16 2.38, Ga32 2.38, Ga18 2.39, Ga34 2.40"}, "loewdin_charges_e": {"Si24": -0.04, "mean of all atoms": 0.03}, "moments_muB": {"cell": 1.0, "As7": 0.38}, "gap_eV": {"r²SCAN+rVV10": 0.09, "HSE06-D3(BJ)": 0.33}, "band_edges_from_the_vacuum_eV": {"HSE06-D3(BJ)": {"highest_filled": -5.32, "lowest_empty": -4.98}}, "dipole_e_Å": -0.34, "positions_Å": "Ga16 8.51 0.20 22.62; Ga18 5.63 2.67 22.54; Si24 7.03 1.33 21.15; Ga32 5.64 0.02 19.73; Ga34 8.38 2.71 19.73"}, {"state": "Si in the sixth atomic layer", "formula": "Ga₄₈SiAs₆₁H₁₂", "forms_relaxed_by_dft": 4, "bonded_neighbours_Å": {"Si42": "Ga50 2.37, Ga36 2.37, Ga34 2.38, Ga52 2.38"}, "loewdin_charges_e": {"Si42": -0.04, "mean of all atoms": 0.03}, "moments_muB": {"cell": 0.71}, "gap_eV": {"r²SCAN+rVV10": 0.02, "HSE06-D3(BJ)": 0.08}, "dipole_e_Å": -0.52, "positions_Å": "Ga34 8.36 2.78 19.65; Ga36 5.54 5.46 19.66; Si42 6.97 4.16 18.30; Ga50 5.63 2.81 16.88; Ga52 8.36 5.56 16.97"}, {"state": "Si in the eighth atomic layer", "formula": "Ga₄₈SiAs₆₁H₁₂", "forms_relaxed_by_dft": 10, "bonded_neighbours_Å": {"Si60": "Ga52 2.37, Ga54 2.38, Ga68 2.38, Ga70 2.38"}, "loewdin_charges_e": {"Si60": -0.04, "mean of all atoms": 0.03}, "gap_eV": {"r²SCAN+rVV10": 0.0, "HSE06-D3(BJ)": 0.08}, "dipole_e_Å": -0.54, "positions_Å": "Ga52 8.38 5.66 16.89; Ga54 5.66 8.38 16.88; Si60 7.02 7.01 15.49; Ga68 5.65 5.66 14.09; Ga70 8.39 8.37 14.09"}]}, "run_times": ["r²SCAN+rVV10 relaxation in our DFT code, with the learned potential PET-MAD choosing the steps, 29 runs (122 atoms): 285 to 2,395 s each on 32 vCPUs (AMD EPYC, Intel Xeon).", "r²SCAN+rVV10 single point in our DFT code, with a search for lower electronic states, 29 runs (122 atoms): 214 to 571 s each on 32 vCPUs (AMD EPYC, AMD EPYC 9755, Intel Xeon).", "rev-vdW-DF2 single point in our DFT code, with a search for lower electronic states, 6 runs (122 atoms): 171 to 414 s each on 32 vCPUs (AMD EPYC, AMD EPYC 9755, Intel Xeon).", "RPBE single point in our DFT code, with a search for lower electronic states, 6 runs (122 atoms): 198 to 452 s each on 32 vCPUs (AMD EPYC, AMD EPYC 9755, Intel Xeon).", "HSE06-D3(BJ) single point in our DFT code, with a search for lower electronic states, 6 runs (122 atoms): 37 to 45 s each on one H100."]}